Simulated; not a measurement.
{"formula": "Cs2Tl2TeSe2", "space_group": "C2/m", "property": "relaxed structure and formation energy", "method": {"name": "r²SCAN+rVV10", "program": "our DFT code"}, "notes": ["A learned potential took the relaxation's first steps, and DFT finished it. No distortion of lower symmetry was looked for, except any that an order of spins or orbitals brings, so the crystal may be unstable against one.", "The values with spin–orbit coupling rest on a further run, with no atom moved. All the others leave it out. In our tests on six compounds, our DFT code and VASP differed by 0.01 eV per atom on average in the coupling's effect on the formation energy.", "The hull is built from a list of measured and predicted phases of these elements, in the same method. Most of those were relaxed by a learned potential and then loosely by DFT, which in a few left the potential's cell as it was.", "Without spin–orbit coupling, which lowers free atoms of Tl, Pb, Bi and Po, the cohesive energy is too high.", "The formation energy is relative to bcc Cs, hcp Tl, trigonal Te and trigonal Se.", "Our list of phases has no other structure of this formula, so none was compared."], "caution": "Some of these results are doubtful; see the notes after them.", "structure": {"cell": {"a": 15.301, "b": 4.471, "c": 9.968, "beta": 122.5}, "sites": [["Cs", "4i", 0.453, 0, 0.2636], ["Tl", "4i", 0.197, 0, 0.3097], ["Te", "2a", 0, 0, 0], ["Se", "4i", 0.1601, 0, 0.5703]], "relaxed_in": "r²SCAN+rVV10", "before_relaxation": {"source": "a calculated one from the Alexandria database", "space_group": "C2/m", "cell": {"a": 15.753, "b": 4.586, "c": 10.039, "beta": 122.53}, "sites": [["Cs", "4i", 0.4549, 0, 0.262], ["Tl", "4i", 0.1974, 0, 0.3088], ["Te", "2a", 0, 0, 0], ["Se", "4i", 0.1629, 0, 0.5742]]}}, "values": {"formation_energy_eV_per_atom": -0.795, "energy_above_hull_meV_per_atom": 65, "cohesive_energy_eV_per_atom": 2.82, "band_gap_eV": 0.49, "gap_is_direct": false, "least_direct_gap_eV": 0.52, "density_g_per_cm3": 5.54, "volume_Å3_per_atom": 41.08, "magnetic_order": "none", "formation_energy_with_spin_orbit_eV_per_atom": -0.779, "band_gap_with_spin_orbit_eV": 0.46, "least_direct_gap_with_spin_orbit_eV": 0.48, "dimensions_of_bonding": 3, "is_polar": false, "nearest_neighbours_Å": {"Tl–Se": 2.9, "Tl–Te": 2.94, "Cs–Se": 3.72}, "neighbours": {"Cs": "4 Se (2 at 3.72 and 2 at 3.74 Å) and 2 Te at 3.80 Å", "Tl": "3 Se (2 at 2.90 and 1 at 2.94 Å) and 1 Te at 2.94 Å [TlSe₃Te, with angles of 96, 101, 111 and 124°]", "Te": "2 Tl at 2.94 Å (180° apart) and 4 Cs at 3.80 Å", "Se": "3 Tl (2 at 2.90 and 1 at 2.94 Å) and 4 Cs (2 at 3.72 and 2 at 3.74 Å)"}, "shortest_distances_of_other_pairs_Å": {"Tl–Tl": 3.93}, "lowest_mixture_of_other_formulas": [{"formula": "Cs3TlSe3", "space_group": "P2_1/c", "share_of_atoms": 0.571, "formation_energy_eV_per_atom": -1.125, "structure_is_by_analogy": true}, {"formula": "Tl5Te3", "space_group": "I4/mcm", "share_of_atoms": 0.327, "formation_energy_eV_per_atom": -0.338, "structure_is_from": "the Materials Project"}, {"formula": "Cs2TeSe2", "space_group": "Cmc2_1", "share_of_atoms": 0.102, "formation_energy_eV_per_atom": -1.042, "structure_is_by_analogy": true}], "energy_above_that_mixture_meV_per_atom": 65}, "notes_on_the_results": {"notes": ["With a gap as narrow as this crystal's, r²SCAN+rVV10 can put the wrong valley lowest, as it does in Ge.", "Through its 1 Te and 3 Se, Tl shares edges with 2 Tl, and corners with 3 Tl (Tl–Se/Te–Tl 101 to 180°). That count leaves out Cs.", "No moments survive from a start with parallel spins.", "The band gap is indirect, from a point near k = (0.06, 0.22, 0.46) to a point near k = (0.24, 0, 0.04). The least direct gap lies at a point near k = (0.24, 0, 0.04). Here k is in the reciprocal axes of the conventional cell.", "Spin–orbit coupling changes the gap by at most a third, and on average narrows the direct gaps by under a third of the least one, so the bands are taken not to be inverted by it.", "In r²SCAN+rVV10, a gap as narrow as this crystal's is often half the real one, or less."], "on_the_method": {"known_error": "On compounds with a large volume per atom in our tests, it missed measured formation enthalpies by 0.06 eV per atom and volumes by 1.7% on average. Its competing phases and elements may have used any of our builds. Put on one zero, their energies agreed within 0.13 meV per atom in nine of ten, but about one magnetic run in fifty ended in another state."}}, "run_times": {"relaxation_and_ground_state": ["The learned potential PET-MAD, first guess at the structure, which DFT may not use (7 atoms): 9 s on 4 vCPUs (AMD EPYC).", "Our DFT code, r²SCAN+rVV10 single point, 2 runs (7 atoms): 13 s (48 k-points) and 20 s (36 k-points, spin-polarised) on 4 vCPUs (Intel Xeon).", "Our DFT code, r²SCAN+rVV10 relaxation, 2 runs (7 atoms): 18 s (144 k-points, 2 steps) and 19 s (81 k-points, 8 steps) on 16 vCPUs (Intel Xeon).", "Our DFT code, r²SCAN+rVV10 single point with band energies (7 atoms, 96 k-points, bands at 114 k-points): 9 s on 16 vCPUs (AMD EPYC).", "Our DFT code, r²SCAN+rVV10 single point with band energies, 2 runs (7 atoms, 96 k-points): 22 s (bands at 26 k-points) and 42 s (bands at 40 k-points) on 4 vCPUs (Intel Xeon).", "Our DFT code, r²SCAN+rVV10+SOC single point with band energies, 2 runs (7 atoms, 48 k-points): 13 s (with a search for the band edges over many further k-points) and 22 s (bands at 13 k-points) on 16 vCPUs (Intel Xeon).", "Together these used 29 vCPU-minutes."]}}